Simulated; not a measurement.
{"formula": "Ba3Au2Al7", "space_group": "R-3m", "property": "plasma frequency and Fermi velocity", "method": {"name": "r²SCAN", "program": "The DFT code and BoltzTraP2 26.3.1", "known_error": "In our tests on 28 metals, its plasma frequencies missed the measured ones by 13% in the median and were mostly too high, most of all in the magnets Fe and FeSn, at 1.7 and 2.6 times the measured."}, "notes": ["BoltzTraP2 interpolated the bands from 564 irreducible k-points. The sums over the Fermi surface are at 300 K, without spin–orbit coupling. The plasma frequency is Drude's, unscreened. All electrons are taken to have one mean free path λ, which isn't calculated. Correlations that make electrons heavier are left out."], "structure": {"cell": {"a": 5.971, "c": 27.484}, "sites": [["Ba", "3a", 0, 0, 0], ["Ba", "6c", 0, 0, 0.1444], ["Au", "6c", 0, 0, 0.3369], ["Al", "3b", 0, 0, 0.5], ["Al", "18h", 0.1627, 0.8373, 0.2571]], "relaxed_in": "r²SCAN", "starting_structure": "a calculated one from the Alexandria database"}, "values": {"plasma_frequency_eV": 4.28, "rms_fermi_velocity_1e5_m_per_s": 5.95, "resistivity_times_mean_free_path_1e-16_ohm_m2": 16.9, "lowest_plasma_frequency_eV": 4.19, "highest_plasma_frequency_eV": 4.33, "resistivity_times_mean_free_path_along_best_axis_1e-16_ohm_m2": 16.8, "resistivity_times_mean_free_path_along_worst_axis_1e-16_ohm_m2": 17.1}, "ground_state": {"method": "r²SCAN", "program": "dft", "energy_above_hull_meV_per_atom": 101, "magnetic_order": "none"}, "notes_on_the_results": {"notes": ["The plasma frequency is 4.33 eV in the ab plane and 4.19 along c, with a root mean square of 4.28. On their own k-mesh, these sums have 0.47 states per eV and atom at the Fermi level.", "The resistivity times λ is 16.8 × 10⁻¹⁶ Ω m² in the ab plane and 17.1 along c, with a harmonic mean of 16.9."]}, "run_times": {"this_property": ["r²SCAN single point with band energies (12 atoms, 196 k-points, bands at 35 k-points): 14 s on 4 vCPUs (Intel Xeon).", "r²SCAN single point with band energies, 6 runs (12 atoms, 196 k-points): from 8 s (bands at 98 k-points) to 16 s (bands at 564 k-points) on 16 vCPUs (AMD EPYC), summing to 72 s.", "BoltzTraP2, band interpolation and Boltzmann transport, 4 runs (12 atoms, 6 bands): from 4 s (35 irreducible k-points) to 7 s (564 irreducible k-points) on 4 vCPUs (Intel Xeon), summing to 21 s.", "Together these used 22 vCPU-minutes."]}}